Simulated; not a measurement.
{"formula": "AgAuTe4", "space_group": "P2/c", "property": "electric field gradients and quadrupole couplings", "method": {"name": "r²SCAN+rVV10", "program": "dft", "known_error": "These runs use's own PAW data, which differ from the ground state's."}, "notes": ["The gradients are for atoms at rest. Vzz is the tensor's principal value of largest size. A coupling is the size of eQVzz/h, for the isotope's tabulated quadrupole moment Q (Stone, IAEA, INDC(NDS)-0833, 2021). A site's number counts its element's sites in the structure's order.", "Spin–orbit coupling is left out, which can move the gradients at and beside Au and Te. In our tests it moved some heavy elements' by next to nothing, and Bi's in Bi₂Se₃ by over half.", "The remaining notes are on the crystal's structure and ground state.", "r²SCAN+rVV10 puts Cu's and Ag's filled d levels too high, so such a compound's gap is typically 0.6 to 1.1 eV too narrow, and can close."], "caution": "Some of these results are doubtful; see the notes after them.", "structure": {"cell": {"a": 8.928, "b": 4.51, "c": 10.204, "beta": 124.06}, "sites": [["Ag", "2e", 0, 0.0196, 0.25], ["Au", "2b", 0.5, 0.5, 0], ["Te", "4g", 0.2036, 0.4686, 0.2046], ["Te", "4g", 0.3071, 0.0992, 0.0453]], "relaxed_in": "r²SCAN+rVV10", "starting_structure": "a measured one from the Crystallography Open Database"}, "values": {"sites": {"Ag": {"Vzz_1e21_V_per_m2": -6.06, "asymmetry": 0.15}, "Au": {"Vzz_1e21_V_per_m2": 23.5, "asymmetry": 0.14, "Vzz_axis": "at 89° to its shortest bond (to Te)", "isotope": "197Au", "quadrupole_coupling_size_MHz": 311, "highest_NQR_line_MHz": 156}, "Te1": {"Vzz_1e21_V_per_m2": -51.3, "asymmetry": 1.0}, "Te2": {"Vzz_1e21_V_per_m2": -45.8, "asymmetry": 0.65}}}, "ground_state": {"method": "r²SCAN+rVV10", "program": "dft", "energy_above_hull_meV_per_atom": 0, "magnetic_order": "none"}, "notes_on_the_results": {"notes": ["Among the atoms of Au, Vzz lies along 2 different directions.", "By Löwdin's projections in the DFT code, Au's d orbitals hold 9.58 electrons, and dxy + dx²−y² − (dxz + dyz)/2 − dz² is −0.25, with z along the axis of Vzz. These counts move charge from anions to cations, so they compare only between sites with like neighbours, and to about 0.03 electron. A positive imbalance makes Vzz more positive, but uneven p orbitals, which aren't counted, often outweigh it.", "The gradient at Au is less sure than the known error says. Those of linear gold(I) were 11 to 38% too small, and those of square-planar gold(III) up to 1.9 mm/s off, most of all where the measured one is near zero.", "At Ag, Te1 and Te2, a coarser mesh of k-points may change the gradient by up to a quarter, or by 0.04 × 10²¹ V/m² where it is small.", "Where the asymmetry is near 1, Vzz's sign and axis say little."]}, "run_times": {"this_property": ["r²SCAN+rVV10 single point with electric field gradients (12 atoms, 560 k-points): 2.5 min on 16 vCPUs (Intel Xeon).", "r²SCAN+rVV10 single point with electric field gradients on a coarser k-mesh as a check (12 atoms, 270 k-points): 59 s on 4 vCPUs (Intel Xeon).", "r²SCAN+rVV10 single point (12 atoms, 270 k-points): 24 s on 16 vCPUs (AMD EPYC).", "Together these used 50 vCPU-minutes."]}}